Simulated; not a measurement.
{"formula": "SrNiSi2O6", "space_group": "C2/c", "property": "lattice thermal conductivity", "of": {"temperature_K": 600}, "method": {"name": "the phonons' Boltzmann equation with three-phonon, four-phonon and isotope scattering but none by spins, and wave-like tunnelling between branches, on forces from r²SCAN+U", "program": "The DFT code, phono3py 4.13 and FourPhonon 1.3, with our own scripts for the force constants", "known_error": "In our test of r²SCAN near 300 K on 44 crystals that are bonded in three dimensions, it lay typically 13% above single crystals' measured values and 50% above polycrystals', and one in ten was off by a factor of 2. None of those was a metal or a magnet, or held hydrogen."}, "notes": ["The crystal is taken as perfectly ordered, and any mixing of its elements on one kind of site, as in a solid solution, would usually lower the conductivity, and greatly if their masses differ widely.", "The conductivity is a mean over directions, for the perfect lattice as it is at 0 K, whether or not that survives to this temperature.", "The force constants were fitted to the forces in 36 randomly displaced supercells, with Born charges found by perturbation theory with PBEsol+U, on the crystal as relaxed in that, with a U of 6.2 eV on Ni.", "The forces are those of the antiferromagnetic state that was calculated, at 0 K. Heat that the spins carry is left out, and so is their scattering of phonons. That scattering would lower the lattice's part, above all where the spins are disordered. In our test at 300 K, MnF₂, MnO and MnTe, and NiO and Fe₂O₃ with a U, came out at 0.7 to 1.4 times their measured conductivities, but Cr₂O₃ at 3.4 times.", "The strongest bonds set the cubic forces' share, which says little of a loosely held atom.", "The carriers' medians are weighted by the heat that each mode carries, and that of the free path needn't be the product of the other two. These medians follow whichever modes still carry the heat, so more scattering can raise them.", "Branches are counted from the lowest at each wavevector.", "The phonons' mesh has 350 wavevectors, and a listed mode's share of the heat is that of all its equivalent wavevectors together. The modes nearest Γ also stand for the longer waves that the mesh misses, so their shares, and those of the lowest frequencies, depend on the mesh.", "Tunnelling between branches is in the conductivity, and is left out of the shares of the heat and of the medians.", "An element's sites are numbered in the order in which the structure lists them.", "The heat capacity and the diffusivity too are the vibrations' alone.", "Wavevectors q are in the reciprocal axes of the conventional cell.", "The remaining notes are on the crystal's structure and ground state.", "In our tests on oxides of divalent Mn or Ni, the gap in r²SCAN with a U was mostly too narrow, by up to 1.8 eV.", "r²SCAN+U can choose the wrong magnetic order, or give one to a crystal that really has none."], "structure": {"cell": {"a": 9.822, "b": 9.184, "c": 5.261, "beta": 104.9}, "sites": [["Sr", "4e", 0, 0.1992, 0.25], ["Ni", "4e", 0, 0.5921, 0.25], ["Si", "8f", 0.2166, 0.0909, 0.7892], ["O", "8f", 0.1145, 0.4215, 0.1361], ["O", "8f", 0.1463, 0.2461, 0.7085], ["O", "8f", 0.1531, 0.0151, 0.0226]], "relaxed_in": "r²SCAN+U (U = 2.4 eV on Ni)", "starting_structure": "a calculated one from the Open Quantum Materials Database"}, "values": {"conductivity_W_per_m_K": 3.4, "conductivity_by_axis_W_per_m_K": {"a": 3.2, "b": 2.6, "c": 4.3}, "isotopically_pure_conductivity_W_per_m_K": 3.4, "conductivity_in_100_nm_grains_W_per_m_K": 2.8, "conductivity_by_axis_within_one_100_nm_grain_W_per_m_K": {"a": 2.5, "b": 2.2, "c": 3.8}, "frequency_below_which_heat_is_carried_in_100_nm_grains_cm-1": {"50%": 101, "90%": 493}, "percent_of_heat_by_the_lowest_three_branches_in_100_nm_grains": 48, "lattice_thermal_diffusivity_mm2_per_s": 1.1, "isochoric_heat_capacity_MJ_per_m3_K": 3.19, "heat_carriers": {"median_free_path_nm": 9.6, "median_speed_km_per_s": 3.3, "median_lifetime_ps": 2.8, "percent_of_heat_capacity_that_carries_half_the_heat": 0.79}, "frequency_below_which_heat_is_carried_cm-1": {"50%": 86, "90%": 446}, "percent_of_heat_by_frequency_cm-1": {"0 to 100": 58, "100 to 200": 20, "200 to 300": 6, "300 to 400": 4, "400 to 500": 4, "500 to 600": 2, "600 to 700": 1, "over 700": 4}, "percent_of_heat_by_branch": {"1": 19, "2": 17, "3": 20, "4": 6, "5": 7, "6": 2, "7 to 60": 29}, "modes_that_carry_the_most_heat": [{"branch": 3, "at": "q = (1/5, 0, 0)", "equivalent_wavevectors": 2, "frequency_cm-1": 49, "speed_km_per_s": 6.8, "lifetime_ps": 19, "percent_of_heat": 5.2}, {"branch": 3, "at": "q = (0, 0, 1/7)", "equivalent_wavevectors": 2, "frequency_cm-1": 72, "speed_km_per_s": 6.9, "lifetime_ps": 7.2, "percent_of_heat": 2.8}, {"branch": 3, "at": "q = (0, 1/5, 0)", "equivalent_wavevectors": 2, "frequency_cm-1": 48, "speed_km_per_s": 6.5, "lifetime_ps": 9.9, "percent_of_heat": 2.7}, {"branch": 1, "at": "q = (1/5, 0, 0)", "equivalent_wavevectors": 2, "frequency_cm-1": 28, "speed_km_per_s": 4.1, "lifetime_ps": 23, "percent_of_heat": 2.3}, {"branch": 1, "at": "q = (1/5, 1/5, 0)", "equivalent_wavevectors": 4, "frequency_cm-1": 35, "speed_km_per_s": 3.1, "lifetime_ps": 20, "percent_of_heat": 2.2}, {"branch": 2, "at": "q = (1/5, 1/5, 0)", "equivalent_wavevectors": 4, "frequency_cm-1": 41, "speed_km_per_s": 4.2, "lifetime_ps": 11, "percent_of_heat": 2.1}, {"branch": 2, "at": "q = (0, 0, 1/7)", "equivalent_wavevectors": 2, "frequency_cm-1": 37, "speed_km_per_s": 3.9, "lifetime_ps": 15, "percent_of_heat": 1.9}, {"branch": 3, "at": "q = (1/5, 1/5, 0)", "equivalent_wavevectors": 4, "frequency_cm-1": 70, "speed_km_per_s": 6.5, "lifetime_ps": 3.7, "percent_of_heat": 1.7}], "heat_capacity_weighted_anharmonic_linewidth_percent_of_frequency": 3.0, "cubic_forces_at_classical_thermal_displacements_percent_of_harmonic": 19, "four_phonon_percent_of_heat_carrying_phonons_scattering": 11, "tunnelling_percent_of_conductivity": 19}, "ground_state": {"method": "r²SCAN+U", "program": "dft", "energy_above_hull_meV_per_atom": 0, "magnetic_order": "antiferromagnetic"}, "notes_on_the_results": {"notes": ["The conductivity would be 11% higher without four-phonon scattering, and unchanged in the relaxation-time approximation.", "Our own correction for the longest sound waves, which phono3py's mesh samples poorly, gives 12% of the conductivity.", "The grains' walls are taken to scatter every phonon. The conductivity in grains includes 0.63 W/(m K) of tunnelling, which was calculated again with the walls' scattering added to the modes' widths. The values by axis within one grain include tunnelling.", "Tunnelling isn't calculated again for the mean values without four-phonon scattering and with one isotope of each element, but is held at 0.62 W/(m K).", "By the fitted force constants, the lowest optical mode at Γ is 74 cm⁻¹, moving the atoms mostly along a, with 51% of its kinetic energy on Sr, 34% on O (25% on O2) and 12% on Ni; and the lowest mode of the waves that double the cell, at q = (1/2, 1/2, 0), is 62 cm⁻¹, with 61% of its kinetic energy on Sr, 18% on O and 13% on Si. A mode can be low because its atoms are heavy, so these shares needn't show which atom is held most loosely.", "A separate calculation of its harmonic spectrum, by frozen waves, found no imaginary mode at its own wavevectors."]}, "run_times": {"this_property": ["Drawing of randomly displaced supercells: 3 s on 4 vCPUs (AMD EPYC).", "r²SCAN+U single point, 40 runs (spin-polarised): from 30 s (120 atoms, 3 k-points) to 2.2 min (160 atoms, 4 k-points) on 16 vCPUs, summing to 45 min.", "PBEsol+U single point, 2 runs (40 atoms, spin-polarised): 11 s (24 k-points) and 21 s (84 k-points) on 16 vCPUs (AMD EPYC).", "PBEsol+U relaxation (40 atoms, 24 k-points, spin-polarised, 6 steps): 18 s on 16 vCPUs (AMD EPYC).", "PBEsol+U single point with band energies, 3 runs (40 atoms, 84 k-points, spin-polarised): from 26 s (bands at 10 k-points) to 64 s (bands at 81 k-points) on 16 vCPUs (AMD EPYC), summing to 2.1 min.", "PBEsol+U DFPT permittivity and Born charges with their ground state (40 atoms, 24 k-points, further k-points of its own for the field's response, spin-polarised): 56 s on 16 vCPUs (AMD EPYC).", "phono3py and FourPhonon, phonon Boltzmann transport with three-phonon scattering and randomly sampled four-phonon processes, after a fit of force constants to given forces (20 atoms, 350 three-phonon q-points): 4.7 min on 16 vCPUs (AMD EPYC).", "Together these used 14 vCPU-hours."]}}